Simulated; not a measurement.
{"formula": "GdGa2", "space_group": "P6/mmm", "property": "relaxed structure and formation energy", "method": {"name": "r²SCAN", "program": "dft", "known_error": "On alloys and other crystals with few anions or none in our tests, it missed measured formation enthalpies by 0.05 eV per atom and volumes by 1.5% on average. Its competing phases and elements may have used one too. Put on one zero, their energies agreed within 0.13 meV per atom in nine of ten, but about one magnetic run in fifty ended in another state."}, "notes": ["A learned potential took the relaxation's first steps, and DFT finished it. No distortion of lower symmetry was looked for, except any that an order of spins or orbitals brings, so the crystal may be unstable against one.", "The hull is built from a list of measured and predicted phases of these elements, in the same method. Most of those were relaxed by a learned potential and then loosely by DFT, which in a few left the potential's cell as it was.", "The states at the Fermi level are averaged over about 0.1 eV.", "The formation energy is relative to ferromagnetic hcp Gd and α-Ga.", "r²SCAN can choose the wrong magnetic order in a metal."], "values": {"formation_energy_eV_per_atom": -0.744, "energy_above_hull_meV_per_atom": 0, "cohesive_energy_eV_per_atom": 3.98, "band_gap_eV": 0.0, "states_at_fermi_level_per_eV_per_atom": 0.36, "unenhanced_sommerfeld_coefficient_mJ_per_K2_per_mol_of_atoms": 0.85, "density_g_per_cm3": 7.72, "volume_Å3_per_atom": 21.27, "magnetic_order": "antiferromagnetic", "kind_of_order_is_decided_in_this_method": true, "net_moment_μB_per_formula_unit": 0.0, "dimensions_of_bonding": 3, "is_polar": false, "nearest_neighbours_Å": {"Ga–Ga": 2.42, "Gd–Ga": 3.2}, "neighbours": {"Gd": "12 Ga at 3.20 Å", "Ga": "3 Ga at 2.42 Å and 6 Gd at 3.20 Å"}, "lowest_mixture_of_other_formulas": [{"formula": "Gd2Ga3", "space_group": "Cmcm", "share_of_atoms": 0.556, "formation_energy_eV_per_atom": -0.733, "structure_is_by_analogy": true}, {"formula": "GdGa3", "space_group": "P6_3/mmc", "share_of_atoms": 0.444, "formation_energy_eV_per_atom": -0.574, "structure_is_from": "the Materials Project"}], "energy_above_that_mixture_meV_per_atom": -81}, "measured": ["Measured at an unlisted temperature: a = 4.223 Å and c = 4.137 Å (Pelleg and Zevin, Journal of the Less-Common Metals 77, 197, 1981; COD 1522685). The relaxed volume is 0.1% smaller.", "The measured magnetic order is antiferromagnetic, incommensurate, with k = (0.39, 0.39, 0), at 2 K, by neutron diffraction, on a powder (quoted by Hamasaki and Deguchi, Proceedings of the 23rd International Conference on Low Temperature Physics, 2003).", "The measured Néel temperature is 23.6 K (quoted by Hamasaki and Deguchi, Proceedings of the 23rd International Conference on Low Temperature Physics, 2003).", "A real order can be non-collinear, or repeat over a longer distance than any of the few arrangements that are calculated.", "Measured: formation enthalpy -218.4 kJ/mol, or -0.7545 eV/atom (high-temperature direct synthesis calorimetry).", "Measured: formation enthalpy -218.4 kJ/mol (high-temperature direct synthesis calorimetry).", "Measured: volume 21.30 Å³/atom (diffraction)."], "structure": {"cell": {"a": 4.197, "c": 4.183}, "sites": [["Gd", "1a", 0, 0, 0], ["Ga", "2d", "1/3", "2/3", 0.5]], "relaxed_in": "r²SCAN", "before_relaxation": {"source": "a measured one from the Crystallography Open Database", "space_group": "P6/mmm", "cell": {"a": 4.223, "c": 4.137}, "sites": [["Gd", "1a", 0, 0, 0], ["Ga", "2d", "1/3", "2/3", 0.5]]}}, "notes_on_the_results": {"notes": ["Learned potentials relaxed some other structures of this formula and put them higher, and DFT didn't calculate them, so one may still be lower. The nearest are in space groups Imma and Fd-3m, and are estimated to lie about 55 and 125 meV per atom higher.", "The relaxed crystal is itself among the listed phases, one from the Materials Project, and the Materials Project or the COD lists a sample in its space group."]}, "run_times": {"relaxation_and_ground_state": ["r²SCAN single point, 6 runs (spin-polarised): from 6 s (3 atoms, 162 k-points) to 13 s (6 atoms, 500 k-points, light settings) on 4 vCPUs (AMD EPYC), summing to 51 s.", "r²SCAN single point, 3 runs (spin-polarised): from 10 s (12 atoms, 360 k-points, light settings) to 17 s (6 atoms, 2,048 k-points) on 16 vCPUs (AMD EPYC), summing to 39 s.", "r²SCAN relaxation (3 atoms, 9×9×9 k-mesh, spin-polarised, 5 steps): 11 s on 4 vCPUs (AMD EPYC).", "r²SCAN relaxation, 2 runs (spin-polarised, 4 steps): 11 s (3 atoms, 16×16×16 k-mesh) and 21 s (6 atoms, 2,048 k-points) on 16 vCPUs (AMD EPYC).", "r²SCAN single point with band energies (6 atoms, 2,048 k-points, bands at 284 k-points, spin-polarised): 17 s on 16 vCPUs (AMD EPYC).", "Together these used 28 vCPU-minutes."]}}